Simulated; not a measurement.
{"material": "amorphous Y₀.₇Ga₀.₃O₁.₅ on Ge", "family": "amorphous insulators on silicon, germanium and other cubic channels", "design": {"channel": "Ge", "host": "Y", "guest": "Ga", "share": 0.3, "nitrogen": 0}, "what": "one periodic stack of amorphous Y₀.₇Ga₀.₃O₁.₅ and Ge(001), with two interfaces", "formula": "Ga15Y35Ge88O91", "method": "A stack is periodic, with two abrupt interfaces on Ge(001), and has no native oxide, interlayer, hydrogen or fixed charge. The insulator has just enough extra anions to take the electrons of the faces' cut bonds. The insulator was melted and quenched between the faces by the learned potential PET-MAD, with every mass set to 25 u, under restraints that keep the channel whole, its back bonds free of anions, the anions apart and the film unpolarised. Then r²SCAN relaxed it for up to about eight steps at one k-point, with the channel's inner planes held, and lined up the two sides by the potentials at their atoms. The insulator's edges are medians over 6 cells of the glass alone, which PET-MAD quenched and r²SCAN relaxed. They are from PBE0 with 1/ε∞ of exact exchange, in one snapshot of PET-MAD's zero-point and 300 K vibrations. The channel's edges are HSE06's at r²SCAN's lattice, with the valence edge raised as spin–orbit coupling raises r²SCAN's. The code is our DFT code, but for the channel's lattice and spin–orbit shift and the glass's ε∞, which are VASP's.", "check_against_measurements": {"summary": "This method failed its check, against internal photoemission from one group on 12 channels and photoemission from seven groups on silicon. Between channels, a change in the insulator's conduction edge over the channel's valence edge was 0.68 eV off (root mean square), where 0.5 was allowed and predicting no change gives 0.70. A change of insulator was 0.69 eV off for electrons, against 0.64, and 0.87 for holes, against 0.92. Without silica, both were about twice as far off as predicting no change. Against internal photoemission, the conduction edges of insulators other than silica lay 0.5 eV too low on silicon, on average, and 0.5 eV too high on germanium. Barriers for holes were 0.7 eV too high on average, and Al₂O₃'s and HfO₂'s on silicon 0.9 to 2.3 eV too high. Nine of the alloy channels weren't compared, SiGe among them. The channel's gap, which the barrier for electrons subtracts, is unchecked, as are the density, the permittivity and the bonds.", "properties": {}}, "caveats": ["The potential feels no long-range field, and it sets where the ions near the interface end up, and so the interface's dipole. Melting eight pairs again in r²SCAN moved their mean barriers by up to 0.7 eV, and the standard errors leave that out.", "A stack has a gap if r²SCAN gives it over 0.3 eV at its one k-point. The others are averaged in, and the mean is unsound if they are the majority.", "By our own rule, a cell is partly crystallised if its cations' strongest Bragg peak is over half a perfect crystal's. Glassy ones have 0.15 to 0.4 of it, and some lie between.", "The hybrid's gaps of these glasses can miss those of real films by about 2 eV either way. Silica's is 9.9 eV against a measured 8.9 (Afanas'ev and Stesmans, 2000)."], "this_stack": {"electron_barrier_ev": 2.074, "hole_barrier_ev": 2.84, "r2scan_gap_at_one_k_point_ev": 0.868}, "mean_of_all_stacks": {"electron_barrier_ev": 1.991, "hole_barrier_ev": 2.923, "percent_with_a_gap": 100.0}, "partly_crystallised": false, "strongest_bragg_peak_of_the_cations": 0.221, "mean_atom_of_the_channel_faces": {"bonds_to_insulator_anions": 2.0, "bonds_to_insulator_cations": 0.0, "bonds_along_the_face": 0.0, "share_with_under_four_bonds": 0.0}, "largest_force_left_ev_angstrom": 0.068, "quench_ps": 14.1, "structure_from_learned_potential": {"lattice_angstrom": [[11.361, 0.0, 0.0], [0.0, 11.361, 0.0], [0.0, 0.0, 32.394]], "sites_fractional": [["Ge", 0.9952, 0.9885, 0.4326], ["Ge", 0.2862, 0.2746, 0.4416], ["Ge", 0.0112, 0.5298, 0.4486], ["Ge", 0.24, 0.7251, 0.4448], ["Ge", 0.5312, 0.0413, 0.4377], ["Ge", 0.7773, 0.2366, 0.4395], ["Ge", 0.4899, 0.4892, 0.4414], ["Ge", 0.7747, 0.762, 0.4381], ["Ge", 0.1261, 0.383, 0.4024], ["Ge", 0.3852, 0.1385, 0.3934], ["Ge", 0.143, 0.8708, 0.3971], ["Ge", 0.3721, 0.6187, 0.3962], ["Ge", 0.6409, 0.3786, 0.4005], ["Ge", 0.8843, 0.1235, 0.389], ["Ge", 0.6237, 0.8757, 0.3987], ["Ge", 0.8857, 0.6231, 0.3951], ["Ge", 0.0097, 0.2588, 0.3522], ["Ge", 0.2569, 0.0041, 0.3525], ["Ge", 0.0073, 0.7547, 0.3519], ["Ge", 0.247, 0.498, 0.3523], ["Ge", 0.5125, 0.2612, 0.3515], ["Ge", 0.7475, 0.9969, 0.351], ["Ge", 0.4975, 0.7496, 0.3537], ["Ge", 0.7542, 0.5021, 0.3527], ["Ge", 0.125, 0.125, 0.3069], ["Ge", 0.375, 0.375, 0.3069], ["Ge", 0.125, 0.625, 0.3069], ["Ge", 0.375, 0.875, 0.3069], ["Ge", 0.625, 0.125, 0.3069], ["Ge", 0.875, 0.375, 0.3069], ["Ge", 0.625, 0.625, 0.3069], ["Ge", 0.875, 0.875, 0.3069], ["Ge", 0.0, 0.0, 0.263], ["Ge", 0.25, 0.25, 0.263], ["Ge", 0.0, 0.5, 0.263], ["Ge", 0.25, 0.75, 0.263], ["Ge", 0.5, 0.0, 0.263], ["Ge", 0.75, 0.25, 0.263], ["Ge", 0.5, 0.5, 0.263], ["Ge", 0.75, 0.75, 0.263], ["Ge", 0.125, 0.375, 0.2192], ["Ge", 0.375, 0.125, 0.2192], ["Ge", 0.125, 0.875, 0.2192], ["Ge", 0.375, 0.625, 0.2192], ["Ge", 0.625, 0.375, 0.2192], ["Ge", 0.875, 0.125, 0.2192], ["Ge", 0.625, 0.875, 0.2192], ["Ge", 0.875, 0.625, 0.2192], ["Ge", 0.0, 0.25, 0.1754], ["Ge", 0.25, 0.0, 0.1754], ["Ge", 0.0, 0.75, 0.1754], ["Ge", 0.25, 0.5, 0.1754], ["Ge", 0.5, 0.25, 0.1754], ["Ge", 0.75, 0.0, 0.1754], ["Ge", 0.5, 0.75, 0.1754], ["Ge", 0.75, 0.5, 0.1754], ["Ge", 0.125, 0.125, 0.1315], ["Ge", 0.375, 0.375, 0.1315], ["Ge", 0.125, 0.625, 0.1315], ["Ge", 0.375, 0.875, 0.1315], ["Ge", 0.625, 0.125, 0.1315], ["Ge", 0.875, 0.375, 0.1315], ["Ge", 0.625, 0.625, 0.1315], ["Ge", 0.875, 0.875, 0.1315], ["Ge", 0.9966, 0.0071, 0.087], ["Ge", 0.2459, 0.2567, 0.0861], ["Ge", 0.0009, 0.5, 0.087], ["Ge", 0.2533, 0.7509, 0.0895], ["Ge", 0.5023, 0.9997, 0.0874], ["Ge", 0.7516, 0.25, 0.0864], ["Ge", 0.501, 0.5016, 0.0862], ["Ge", 0.7493, 0.7519, 0.0858], ["Ge", 0.1328, 0.3917, 0.0397], ["Ge", 0.3732, 0.1271, 0.0464], ["Ge", 0.1342, 0.8855, 0.0495], ["Ge", 0.3761, 0.6314, 0.0442], ["Ge", 0.6295, 0.3788, 0.0427], ["Ge", 0.8803, 0.1332, 0.0397], ["Ge", 0.636, 0.8875, 0.0408], ["Ge", 0.8756, 0.6243, 0.0435], ["Ge", 0.9986, 0.2748, 0.9968], ["Ge", 0.2658, 0.993, 0.0006], ["Ge", 0.0145, 0.7554, 0.0099], ["Ge", 0.2318, 0.5491, 0.9957], ["Ge", 0.5076, 0.2382, 0.0041], ["Ge", 0.7377, 0.0319, 0.9917], ["Ge", 0.4858, 0.7777, 0.0035], ["Ge", 0.7782, 0.4781, 0.998], ["O", 0.1176, 0.6389, 0.4636], ["Y", 0.7266, 0.3688, 0.6702], ["Y", 0.5995, 0.0369, 0.688], ["Y", 0.4536, 0.0839, 0.8265], ["O", 0.3555, 0.2079, 0.7884], ["O", 0.1035, 0.5691, 0.831], ["O", 0.772, 0.2648, 0.8956], ["O", 0.8986, 0.4716, 0.8743], ["Y", 0.0976, 0.862, 0.9226], ["Y", 0.4237, 0.6553, 0.5303], ["O", 0.9401, 0.4938, 0.4938], ["O", 0.736, 0.5413, 0.5597], ["O", 0.3016, 0.6579, 0.7866], ["O", 0.6534, 0.1175, 0.6276], ["O", 0.8901, 0.6519, 0.7931], ["Ga", 0.1811, 0.5491, 0.781], ["O", 0.8709, 0.2584, 0.4824], ["O", 0.5993, 0.2458, 0.8238], ["O", 0.0694, 0.6902, 0.9017], ["O", 0.141, 0.3901, 0.7797], ["O", 0.6125, 0.4408, 0.8833], ["O", 0.0633, 0.1916, 0.8612], ["O", 0.1445, 0.126, 0.5662], ["O", 0.5453, 0.8038, 0.8696], ["Y", 0.5157, 0.2651, 0.7526], ["O", 0.0113, 0.335, 0.5596], ["Y", 0.5971, 0.6354, 0.9037], ["O", 0.581, 0.0755, 0.7638], ["O", 0.5227, 0.7475, 0.9519], ["Ga", 0.7678, 0.4272, 0.9022], ["O", 0.0384, 0.8589, 0.7227], ["O", 0.4434, 0.2709, 0.9569], ["Ga", 0.7585, 0.2359, 0.8334], ["O", 0.5575, 0.0306, 0.8872], ["Y", 0.8932, 0.8902, 0.5174], ["O", 0.0376, 0.8766, 0.5614], ["Ga", 0.585, 0.2233, 0.5877], ["O", 0.631, 0.4177, 0.7298], ["O", 0.1064, 0.4476, 0.6457], ["O", 0.9693, 0.8542, 0.9723], ["O", 0.7647, 0.7215, 0.8869], ["O", 0.2877, 0.904, 0.7021], ["O", 0.2297, 0.0185, 0.9482], ["O", 0.6631, 0.1308, 0.4567], ["O", 0.2418, 0.2039, 0.488], ["O", 0.9879, 0.9596, 0.8817], ["Y", 0.9299, 0.6566, 0.8594], ["Y", 0.8334, 0.3813, 0.5375], ["O", 0.3082, 0.3455, 0.7174], ["O", 0.8581, 0.278, 0.6253], ["O", 0.6797, 0.2515, 0.54], ["Y", 0.9184, 0.1267, 0.9082], ["O", 0.0526, 0.2177, 0.9498], ["O", 0.2836, 0.5248, 0.9469], ["O", 0.1454, 0.6044, 0.7267], ["O", 0.1057, 0.1543, 0.7547], ["Ga", 0.2548, 0.898, 0.8391], ["Y", 0.4713, 0.7214, 0.8132], ["Ga", 0.1544, 0.9703, 0.582], ["O", 0.8078, 0.7977, 0.5738], ["O", 0.4287, 0.5914, 0.8638], ["O", 0.6118, 0.6456, 0.7669], ["O", 0.5308, 0.5694, 0.4845], ["Y", 0.047, 0.3784, 0.8401], ["Y", 0.3586, 0.1025, 0.5406], ["O", 0.5407, 0.868, 0.6523], ["Y", 0.6331, 0.7195, 0.6922], ["Y", 0.441, 0.4002, 0.8478], ["Ga", 0.719, 0.9958, 0.7708], ["Ga", 0.6401, 0.1063, 0.5163], ["Ga", 0.7128, 0.6945, 0.5434], ["O", 0.3142, 0.9428, 0.5801], ["O", 0.5391, 0.0701, 0.5631], ["O", 0.4249, 0.2654, 0.5694], ["Ga", 0.5146, 0.5307, 0.7441], ["O", 0.3525, 0.3918, 0.6376], ["O", 0.2297, 0.3875, 0.8713], ["O", 0.3857, 0.8933, 0.9855], ["O", 0.4173, 0.2277, 0.8768], ["O", 0.8844, 0.4161, 0.7135], ["O", 0.4839, 0.545, 0.5827], ["Ga", 0.3825, 0.4171, 0.582], ["O", 0.3936, 0.3755, 0.4606], ["O", 0.8227, 0.6613, 0.7131], ["O", 0.685, 0.5704, 0.6518], ["O", 0.4486, 0.4398, 0.7832], ["O", 0.2564, 0.6654, 0.633], ["O", 0.4853, 0.0435, 0.4892], ["Ga", 0.2279, 0.2654, 0.7595], ["Y", 0.8736, 0.8086, 0.7529], ["Y", 0.9171, 0.2227, 0.7353], ["O", 0.1315, 0.6694, 0.9871], ["O", 0.8748, 0.0497, 0.7654], ["O", 0.9777, 0.141, 0.6741], ["Y", 0.7218, 0.9064, 0.8737], ["O", 0.8209, 0.0908, 0.8474], ["O", 0.7772, 0.7341, 0.4922], ["Y", 0.7864, 0.5197, 0.7633], ["O", 0.7523, 0.8793, 0.8084], ["O", 0.9858, 0.6537, 0.6282], ["O", 0.8813, 0.3708, 0.9789], ["O", 0.615, 0.3605, 0.6167], ["Y", 0.1295, 0.5677, 0.5932], ["O", 0.62, 0.1393, 0.9807], ["O", 0.2757, 0.8024, 0.886], ["O", 0.0155, 0.0315, 0.4848], ["O", 0.8147, 0.9662, 0.6381], ["O", 0.7474, 0.1843, 0.7004], ["O", 0.2145, 0.1709, 0.6564], ["O", 0.1247, 0.8902, 0.8064], ["Y", 0.426, 0.9007, 0.9129], ["Y", 0.2326, 0.5951, 0.886], ["Y", 0.9493, 0.8361, 0.621], ["O", 0.3813, 0.8921, 0.803], ["Y", 0.6558, 0.929, 0.5908], ["O", 0.4733, 0.1832, 0.691], ["Ga", 0.8209, 0.1287, 0.648], ["O", 0.3142, 0.7652, 0.4889], ["O", 0.4534, 0.6164, 0.7014], ["O", 0.2754, 0.5115, 0.5541], ["Y", 0.1285, 0.0283, 0.6937], ["Y", 0.0584, 0.2637, 0.6226], ["O", 0.5715, 0.7651, 0.5549], ["O", 0.7776, 0.0159, 0.9394], ["Y", 0.3321, 0.8432, 0.6409], ["O", 0.2951, 0.0346, 0.8668], ["Ga", 0.6281, 0.518, 0.6026], ["Y", 0.2078, 0.8009, 0.7499], ["Y", 0.9854, 0.5662, 0.6864], ["Y", 0.061, 0.2063, 0.5119], ["Y", 0.5794, 0.209, 0.9114], ["Ga", 0.3434, 0.2561, 0.6693], ["O", 0.1272, 0.9231, 0.6361], ["O", 0.8858, 0.8769, 0.4463], ["O", 0.8593, 0.321, 0.799], ["O", 0.7046, 0.8913, 0.7236], ["Y", 0.0066, 0.0441, 0.8177], ["O", 0.7258, 0.5204, 0.9488], ["Y", 0.2894, 0.5266, 0.68], ["Y", 0.2368, 0.2057, 0.9003], ["O", 0.7505, 0.9997, 0.5325]]}, "structure_after_r2scan": {"lattice_angstrom": [[11.361, 0.0, 0.0], [0.0, 11.361, 0.0], [0.0, 0.0, 32.394]], "sites_fractional": [["Ge", 0.9855, 0.984, 0.4323], ["Ge", 0.2747, 0.2652, 0.4403], ["Ge", 0.9997, 0.5194, 0.4462], ["Ge", 0.228, 0.7167, 0.4426], ["Ge", 0.5218, 0.0356, 0.4339], ["Ge", 0.7656, 0.2283, 0.4382], ["Ge", 0.4775, 0.4812, 0.4404], ["Ge", 0.7667, 0.758, 0.4346], ["Ge", 0.1189, 0.3761, 0.4017], ["Ge", 0.378, 0.1359, 0.3915], ["Ge", 0.136, 0.869, 0.3975], ["Ge", 0.3657, 0.6139, 0.3951], ["Ge", 0.6346, 0.3764, 0.4012], ["Ge", 0.8785, 0.1198, 0.3884], ["Ge", 0.6171, 0.8712, 0.3969], ["Ge", 0.8792, 0.6195, 0.3935], ["Ge", 0.005, 0.2542, 0.3511], ["Ge", 0.2518, 0.9995, 0.3515], ["Ge", 0.0039, 0.7524, 0.3514], ["Ge", 0.2422, 0.493, 0.3514], ["Ge", 0.5095, 0.2592, 0.351], ["Ge", 0.7437, 0.9932, 0.35], ["Ge", 0.4929, 0.7449, 0.3523], ["Ge", 0.749, 0.4979, 0.3516], ["Ge", 0.125, 0.125, 0.3069], ["Ge", 0.375, 0.375, 0.3069], ["Ge", 0.125, 0.625, 0.3069], ["Ge", 0.375, 0.875, 0.3069], ["Ge", 0.625, 0.125, 0.3069], ["Ge", 0.875, 0.375, 0.3069], ["Ge", 0.625, 0.625, 0.3069], ["Ge", 0.875, 0.875, 0.3069], ["Ge", 0.0, 0.0, 0.263], ["Ge", 0.25, 0.25, 0.263], ["Ge", 0.0, 0.5, 0.263], ["Ge", 0.25, 0.75, 0.263], ["Ge", 0.5, 0.0, 0.263], ["Ge", 0.75, 0.25, 0.263], ["Ge", 0.5, 0.5, 0.263], ["Ge", 0.75, 0.75, 0.263], ["Ge", 0.125, 0.375, 0.2192], ["Ge", 0.375, 0.125, 0.2192], ["Ge", 0.125, 0.875, 0.2192], ["Ge", 0.375, 0.625, 0.2192], ["Ge", 0.625, 0.375, 0.2192], ["Ge", 0.875, 0.125, 0.2192], ["Ge", 0.625, 0.875, 0.2192], ["Ge", 0.875, 0.625, 0.2192], ["Ge", 0.0, 0.25, 0.1754], ["Ge", 0.25, 0.0, 0.1754], ["Ge", 0.0, 0.75, 0.1754], ["Ge", 0.25, 0.5, 0.1754], ["Ge", 0.5, 0.25, 0.1754], ["Ge", 0.75, 0.0, 0.1754], ["Ge", 0.5, 0.75, 0.1754], ["Ge", 0.75, 0.5, 0.1754], ["Ge", 0.125, 0.125, 0.1315], ["Ge", 0.375, 0.375, 0.1315], ["Ge", 0.125, 0.625, 0.1315], ["Ge", 0.375, 0.875, 0.1315], ["Ge", 0.625, 0.125, 0.1315], ["Ge", 0.875, 0.375, 0.1315], ["Ge", 0.625, 0.625, 0.1315], ["Ge", 0.875, 0.875, 0.1315], ["Ge", 0.9964, 0.0057, 0.0874], ["Ge", 0.2456, 0.2556, 0.0856], ["Ge", 0.9993, 0.4979, 0.0864], ["Ge", 0.2538, 0.7492, 0.0896], ["Ge", 0.4997, 0.9996, 0.0869], ["Ge", 0.7528, 0.247, 0.0865], ["Ge", 0.5008, 0.5, 0.0865], ["Ge", 0.7492, 0.7492, 0.0859], ["Ge", 0.1264, 0.3852, 0.0378], ["Ge", 0.3688, 0.124, 0.044], ["Ge", 0.1299, 0.8801, 0.0497], ["Ge", 0.3711, 0.6244, 0.0435], ["Ge", 0.6276, 0.3731, 0.0434], ["Ge", 0.8751, 0.1245, 0.0386], ["Ge", 0.6292, 0.8794, 0.0408], ["Ge", 0.8708, 0.6184, 0.042], ["Ge", 0.9894, 0.2649, 0.9951], ["Ge", 0.2596, 0.9827, 0.9996], ["Ge", 0.0104, 0.7503, 0.0102], ["Ge", 0.224, 0.5457, 0.9947], ["Ge", 0.5092, 0.2349, 0.0035], ["Ge", 0.7275, 0.0209, 0.9921], ["Ge", 0.4795, 0.7698, 0.0033], ["Ge", 0.7713, 0.4687, 0.9967], ["O", 0.1049, 0.6301, 0.4599], ["Y", 0.6992, 0.3469, 0.6681], ["Y", 0.5719, 0.0147, 0.6857], ["Y", 0.4282, 0.0619, 0.8259], ["O", 0.3286, 0.1813, 0.7865], ["O", 0.0796, 0.5488, 0.8287], ["O", 0.7524, 0.2455, 0.8946], ["O", 0.8794, 0.4525, 0.8731], ["Y", 0.081, 0.8399, 0.9211], ["Y", 0.3982, 0.6412, 0.53], ["O", 0.9284, 0.4783, 0.4911], ["O", 0.7118, 0.5268, 0.5559], ["O", 0.2776, 0.6348, 0.7839], ["O", 0.6272, 0.0977, 0.6253], ["O", 0.8615, 0.6287, 0.7916], ["Ga", 0.1573, 0.5253, 0.779], ["O", 0.8543, 0.2481, 0.4826], ["O", 0.5738, 0.2199, 0.8264], ["O", 0.0471, 0.669, 0.9006], ["O", 0.1163, 0.367, 0.7784], ["O", 0.5972, 0.4261, 0.8797], ["O", 0.0361, 0.1706, 0.8588], ["O", 0.107, 0.1183, 0.5669], ["O", 0.5229, 0.7783, 0.8688], ["Y", 0.4857, 0.2415, 0.7502], ["O", 0.9963, 0.3419, 0.5612], ["Y", 0.5756, 0.6141, 0.9031], ["O", 0.5547, 0.056, 0.7624], ["O", 0.5109, 0.7338, 0.9517], ["Ga", 0.7489, 0.4081, 0.9011], ["O", 0.0079, 0.8327, 0.7203], ["O", 0.4538, 0.2783, 0.9563], ["Ga", 0.7349, 0.2133, 0.8329], ["O", 0.5327, 0.0057, 0.887], ["Y", 0.874, 0.8816, 0.5156], ["O", 0.0141, 0.8658, 0.5596], ["Ga", 0.5621, 0.2055, 0.5853], ["O", 0.6016, 0.3939, 0.7271], ["O", 0.0785, 0.4248, 0.646], ["O", 0.959, 0.845, 0.9724], ["O", 0.7428, 0.7003, 0.8853], ["O", 0.2567, 0.8787, 0.7004], ["O", 0.2181, 0.0008, 0.9473], ["O", 0.6526, 0.1205, 0.454], ["O", 0.2257, 0.1934, 0.4863], ["O", 0.9692, 0.939, 0.8806], ["Y", 0.9077, 0.6366, 0.8578], ["Y", 0.8123, 0.3684, 0.5371], ["O", 0.2835, 0.3226, 0.7161], ["O", 0.832, 0.2558, 0.6216], ["O", 0.658, 0.2378, 0.5378], ["Y", 0.8979, 0.1049, 0.9076], ["O", 0.0359, 0.2017, 0.9478], ["O", 0.2716, 0.5175, 0.9457], ["O", 0.1179, 0.5803, 0.7248], ["O", 0.0775, 0.1321, 0.753], ["Ga", 0.2305, 0.8762, 0.8367], ["Y", 0.4466, 0.6979, 0.8121], ["Ga", 0.127, 0.9618, 0.5816], ["O", 0.7862, 0.7803, 0.5698], ["O", 0.4045, 0.5676, 0.8625], ["O", 0.5834, 0.6211, 0.7651], ["O", 0.5102, 0.5605, 0.4845], ["Y", 0.0229, 0.3581, 0.8388], ["Y", 0.341, 0.0833, 0.5372], ["O", 0.5144, 0.8477, 0.6498], ["Y", 0.6032, 0.6965, 0.6899], ["Y", 0.4228, 0.3774, 0.8478], ["Ga", 0.6912, 0.9741, 0.7692], ["Ga", 0.6212, 0.0932, 0.5137], ["Ga", 0.6903, 0.6802, 0.5385], ["O", 0.2864, 0.9332, 0.5781], ["O", 0.518, 0.0522, 0.5598], ["O", 0.4024, 0.2473, 0.5663], ["Ga", 0.4851, 0.5063, 0.7427], ["O", 0.3219, 0.3679, 0.635], ["O", 0.2023, 0.3664, 0.8708], ["O", 0.379, 0.8838, 0.985], ["O", 0.3922, 0.2057, 0.8781], ["O", 0.8555, 0.3947, 0.711], ["O", 0.4588, 0.5273, 0.5813], ["Ga", 0.3585, 0.3984, 0.5801], ["O", 0.3814, 0.3664, 0.4587], ["O", 0.793, 0.6388, 0.7116], ["O", 0.6613, 0.5511, 0.6491], ["O", 0.4251, 0.4134, 0.7828], ["O", 0.2293, 0.6442, 0.6306], ["O", 0.4712, 0.0352, 0.485], ["Ga", 0.2014, 0.2419, 0.758], ["Y", 0.8434, 0.7847, 0.7515], ["Y", 0.8884, 0.2014, 0.7341], ["O", 0.1295, 0.6709, 0.9854], ["O", 0.8471, 0.0282, 0.7641], ["O", 0.9498, 0.1203, 0.6728], ["Y", 0.6969, 0.8839, 0.8727], ["O", 0.7966, 0.0677, 0.8476], ["O", 0.7583, 0.726, 0.4881], ["Y", 0.7574, 0.4977, 0.7612], ["O", 0.7239, 0.8583, 0.8071], ["O", 0.9605, 0.6291, 0.6246], ["O", 0.8734, 0.3619, 0.9774], ["O", 0.5914, 0.344, 0.6134], ["Y", 0.093, 0.5272, 0.5889], ["O", 0.6135, 0.129, 0.9804], ["O", 0.2538, 0.7806, 0.8836], ["O", 0.0006, 0.0291, 0.4843], ["O", 0.7913, 0.9456, 0.6344], ["O", 0.7211, 0.163, 0.6979], ["O", 0.1861, 0.1473, 0.6562], ["O", 0.1008, 0.8686, 0.8036], ["Y", 0.4048, 0.876, 0.9118], ["Y", 0.2098, 0.5719, 0.8841], ["Y", 0.9257, 0.813, 0.6178], ["O", 0.3628, 0.8714, 0.8034], ["Y", 0.6331, 0.9107, 0.5884], ["O", 0.4469, 0.1614, 0.6884], ["Ga", 0.7949, 0.1074, 0.6456], ["O", 0.2961, 0.7545, 0.4882], ["O", 0.4263, 0.5907, 0.6993], ["O", 0.2499, 0.4911, 0.5521], ["Y", 0.0975, 0.0047, 0.6932], ["Y", 0.0326, 0.2422, 0.6228], ["O", 0.5495, 0.7492, 0.5522], ["O", 0.7605, 0.9954, 0.9396], ["Y", 0.3004, 0.8223, 0.6386], ["O", 0.2653, 0.0145, 0.8639], ["Ga", 0.605, 0.5019, 0.5996], ["Y", 0.1765, 0.7741, 0.7472], ["Y", 0.957, 0.5461, 0.6842], ["Y", 0.0452, 0.2057, 0.5115], ["Y", 0.561, 0.1862, 0.9096], ["Ga", 0.3152, 0.2337, 0.6677], ["O", 0.1004, 0.9042, 0.6345], ["O", 0.8765, 0.8716, 0.4447], ["O", 0.831, 0.2981, 0.7973], ["O", 0.6756, 0.8699, 0.722], ["Y", 0.9807, 0.0222, 0.8165], ["O", 0.7086, 0.501, 0.9478], ["Y", 0.2603, 0.5062, 0.6768], ["Y", 0.2083, 0.1812, 0.8973], ["O", 0.7302, 0.9875, 0.5309]]}, "definitions": "The barrier for holes is the channel's valence edge less the insulator's, and that for electrons is the insulator's conduction edge less the channel's. By our own rule, the glass's valence edge passes over one filled level for every 20 anions, which in oxides usually puts it 0.2 to 0.7 eV under the highest, and with nitrogen can put it further. Its conduction edge passes over up to as many empty levels that are spread over fewer than ten atoms.", "run_times": ["r²SCAN and HSE06 on the channel's crystal in our DFT code (8 atoms): 44 s on 16 vCPUs (Intel Xeon).", "melt, quench and vibrations of the glass with PET-MAD, 6 runs (100 atoms): 1,458 to 2,044 s each on 4 vCPUs (AMD EPYC).", "r²SCAN relaxation of the glass in our DFT code, 6 runs (100 atoms): 153 to 437 s each on 16 vCPUs (AMD EPYC, Intel Xeon).", "levels of the glass in our DFT code, once with HSE06 and twice with dielectric-dependent PBE0, 6 runs (100 atoms): 248 to 917 s each on 16 vCPUs (AMD EPYC, Intel Xeon).", "melt and quench of the insulator on the channel with PET-MAD, 10 runs (229 atoms): 571 to 1,191 s each on 16 vCPUs (AMD EPYC, Intel Xeon).", "r²SCAN relaxation of the stack in our DFT code, 10 runs (229 atoms): 255 to 550 s each on 16 vCPUs (AMD EPYC, Intel Xeon)."]}